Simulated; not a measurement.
{"formula": "Cu2O", "space_group": "Cmcm", "property": "Seebeck coefficient against doping and temperature", "of": {"carriers": "electrons"}, "method": {"name": "Boltzmann equation at a constant relaxation time, on r²SCAN's bands with spin–orbit coupling", "program": "The DFT code and BoltzTraP2 26.3.1", "known_error": "In our tests on 18 doped crystals with gaps under 1 eV in r²SCAN, it missed 76 measured coefficients by 24 μV/K in the median, and nine in ten by under 100."}, "notes": ["BoltzTraP2 interpolated the bands from 419 k-points that symmetry leaves distinct, and misses further points near the edges by about 1 meV.", "Each mass is that of one parabolic band with as many electrons and the same conductivity or Seebeck coefficient. Those are of the electrons alone, and count the undoped crystal's own among them.", "The values without an axis are for grains of all orientations side by side.", "While one sign of carrier conducts, the coefficient depends on how the relaxation time changes with energy, and not on its length. The second set of values has scattering in proportion to the density of states, which in doped crystals missed measurements by more, nearly always falling short, and sometimes had the wrong sign.", "The highest power factor is sought among the dopings of 10¹⁷ to 10²¹ per cm³ that give the coefficient the carriers' own sign, and leave the Fermi level within 0.5 eV of the gap.", "Doping only moves the Fermi level in the static crystal's bands, which is crude at 10²¹ per cm³. Phonon drag and polarons are left out, and whether the crystal can be so doped or so heated isn't calculated.", "The remaining notes are on the crystal's structure and ground state.", "r²SCAN binds monovalent Cu in oxides too weakly against divalent Cu and the metal, by about 0.1 eV for each Cu atom in our test against measurement. So it makes Cu₂O unstable against CuO and Cu, though the real one is stable.", "r²SCAN puts Cu's and Ag's filled d levels too high, so such a compound's gap is typically 0.8 to 1.5 eV too narrow, and can close."], "caution": "Some of these results are doubtful; see the notes after them.", "values": {"net_doping_per_cm3": [1e+18, 1e+19, 1e+20, 1e+21], "seebeck_coefficient_microvolt_per_K": {"300 K": [-554, -356, -165, -36], "600 K": [-535, -429, -234, -70], "900 K": [-112, -324, -275, -99]}, "seebeck_coefficient_with_scattering_by_density_of_states_microvolt_per_K": {"300 K": [-531, -333, -146, -26], "600 K": [-581, -406, -212, -53], "900 K": [-408, -408, -251, -77]}, "seebeck_coefficient_by_axis_microvolt_per_K": {"a": {"300 K": [-551, -354, -162, -35], "600 K": [-558, -427, -232, -68], "900 K": [-173, -348, -273, -97]}, "b": {"300 K": [-580, -382, -184, -40], "600 K": [-386, -448, -253, -77], "900 K": [156, -177, -289, -107]}, "c": {"300 K": [-550, -352, -161, -34], "600 K": [-569, -425, -230, -68], "900 K": [-232, -369, -271, -97]}}, "conductivity_over_relaxation_time_1e18_per_ohm_m_s": {"300 K": [0.023, 0.23, 2.4, 27], "600 K": [0.028, 0.25, 2.5, 26], "900 K": [0.24, 0.36, 2.6, 26]}, "conductivity_over_relaxation_time_by_axis_1e18_per_ohm_m_s": {"a": {"300 K": [0.036, 0.37, 3.7, 39], "600 K": [0.042, 0.38, 3.8, 39], "900 K": [0.33, 0.52, 3.9, 39]}, "b": {"300 K": [0.008, 0.081, 0.92, 14], "600 K": [0.013, 0.1, 1.1, 14], "900 K": [0.17, 0.19, 1.2, 14]}, "c": {"300 K": [0.026, 0.26, 2.6, 26], "600 K": [0.029, 0.26, 2.6, 26], "900 K": [0.21, 0.35, 2.7, 26]}}, "undoped_seebeck_coefficient_microvolt_per_K": {"600 K": -54, "900 K": -71}, "undoped_seebeck_coefficient_with_scattering_by_density_of_states_microvolt_per_K": {"600 K": -521, "900 K": -401}, "undoped_seebeck_coefficient_by_axis_microvolt_per_K": {"a": {"600 K": -186, "900 K": -135}, "b": {"600 K": 386, "900 K": 199}, "c": {"600 K": -270, "900 K": -200}}, "undoped_conductivity_over_relaxation_time_1e18_per_ohm_m_s": {"600 K": 0.013, "900 K": 0.23}, "undoped_conductivity_over_relaxation_time_by_axis_1e18_per_ohm_m_s": {"a": {"600 K": 0.017, "900 K": 0.32}, "b": {"600 K": 0.011, "900 K": 0.17}, "c": {"600 K": 0.011, "900 K": 0.2}}, "undoped_carriers_of_each_sign_per_cm3": {"600 K": 3e+17, "900 K": 5.6e+18}, "fermi_level_above_the_conduction_band_bottom_eV": {"300 K": [-0.11, -0.05, 0.03, 0.27], "600 K": [-0.25, -0.14, 0.0, 0.26], "900 K": [-0.28, -0.23, -0.05, 0.25]}, "conductivity_mass_in_electron_masses": {"300 K": [1.2, 1.2, 1.2, 1.1], "600 K": [1.1, 1.1, 1.1, 1.1], "900 K": [1.1, 1.1, 1.1, 1.1]}, "seebeck_mass_in_electron_masses": {"300 K": [1.6, 1.6, 1.5, 1.2], "600 K": [1.4, 1.4, 1.4, 1.2], "900 K": [1.3, 1.3, 1.3, 1.2]}, "highest_power_factor_over_relaxation_time_1e10_W_per_m_K2_s": {"300 K": 6.6, "600 K": 16, "900 K": 28}, "doping_at_that_power_factor_per_cm3": {"300 K": 1e+20, "600 K": 3e+20, "900 K": 5e+20}, "seebeck_coefficient_at_that_power_factor_microvolt_per_K": {"300 K": -147, "600 K": -148, "900 K": -146}, "gap_of_these_bands_eV": 0.71}, "structure": {"cell": {"a": 3.692, "b": 7.215, "c": 5.888}, "sites": [["Cu", "4a", 0, 0, 0], ["Cu", "4c", 0, 0.311, 0.25], ["O", "4c", 0, 0.8437, 0.25]], "relaxed_in": "r²SCAN", "starting_structure": "a calculated one from the Open Quantum Materials Database"}, "ground_state": {"method": "r²SCAN", "program": "dft", "energy_above_hull_meV_per_atom": 120, "magnetic_order": "none"}, "notes_on_the_results": {"notes": ["The undoped crystal's own electrons and holes change the coefficient by 10 μV/K or more up to 10¹⁸ per cm³ at 600 K and up to 10¹⁹ at 900 K, and the second set's often at heavier doping and lower temperature too. Those values hang on the gap, and on giving electrons and holes the same relaxation time. r²SCAN usually makes a gap too narrow. HSE06 gives these bands a gap of 1.89 eV.", "The bands have a gap of 0.71 eV, against a gap of 0.72 eV without spin–orbit coupling.", "Within 0.3 eV of their bottom, the conduction bands have minima at Γ (one valley).", "The undoped values hang on the gap, and the coefficient above all on the assumption that electrons and holes have the same relaxation time. At 300 K the gap is too wide for the sums to give them.", "The remaining notes are on the crystal's structure and ground state.", "Another structure of this formula, a measured one (COD 9007497) in space group Pn-3m, lies 93 meV per atom below the crystal."]}, "run_times": {"this_property": ["r²SCAN+SOC single point with band energies, 3 runs (6 atoms, 240 k-points): from 7 s (bands at 118 k-points) to 13 s (bands at 251 k-points) on 16 vCPUs (AMD EPYC), summing to 30 s.", "BoltzTraP2, band interpolation and Boltzmann transport (6 atoms, 6 bands, 419 irreducible k-points): 9 s on 4 vCPUs (AMD EPYC).", "BoltzTraP2, band interpolation and search for valleys (6 atoms, 6 bands, 419 irreducible k-points): 4 s on 4 vCPUs (AMD EPYC).", "Together these used 8.9 vCPU-minutes."]}}